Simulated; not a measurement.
{"title": "Solution and diffusion of N in amorphous MoN", "host": "amorphous MoN", "guest": "N", "method": "Plane-wave PAW DFT in VASP 6.6.1, as means over periodic cells of 100 to 120 atoms that learned potentials quenched. The learned potential PET-MAD-S 1.6 mapped the guest's sites and hops. r²SCAN chose among them, and relaxed the lowest site and the highest saddle. PBEsol and RPBE are single points on those structures, scaled to their own volumes of the host, and may themselves prefer others. The searches, relaxations and vibrations used 400 eV, the k-point (¼, ¼, ¼), Gaussian smearing of 0.15 eV and, for most elements, cheaper PAW files. The final single points used 500 eV, a shifted 2×2×2 mesh and smearing of 0.1 eV, extrapolated to none, with the files N_GW_new, Mo_sv. Atoms were moved without spin. r²SCAN's final run was repeated from starting moments for the glass alone, and for another structure if that or a rough test of its own gained over 0.01 eV. The lower counts, and the other methods have no spin. r²SCAN favours moments, so a few μB in a cell needn't mean that the real glass is magnetic. The potential's own forces on the glass alone were subtracted from it, and we added weak springs against the glass's rearrangements, which it puts too low. Sites and tops were ranked by DFT's single points, less the potential's estimate of their further relaxation, and it also chose the steps of DFT's relaxations. The highest saddle was converged on DFT's forces, has a negative curvature along its mode, and was relaxed to both sides. The energies of the other sites and tops are r²SCAN's single points at structures that the potential relaxed, and so are too high, and can lie over the converged saddle. The chain's neighbours and jumps are all the potential's, and its sample of places is spread evenly over the potential's ranking.", "lab_check": "This sort of case hasn't been checked against measurements. For H in metallic glasses, the same calculation mostly gave barriers that were too high, by 30 to 80%, and too low a D.", "known_errors": "Six cells with H, O or F were repeated in r²SCAN in four ways: on a 3×3×3 mesh, at 600 eV with more exact PAW files, relaxed on the final settings, and in a second program (our DFT code). The activation energy of diffusion moved by at most 0.08 eV or 6%, and the solution energy by at most 0.03 eV or 14% for H, and 0.11 eV or 3% for O and F. The search can err by more. A harder map, from another seed, changed neither energy in three cells with H. In six with O or F it left the solution energy alone, and changed the activation energy by −7 to +3%, or once by −13% through a fall of the glass's own. In three with Cl it moved the solution energy by −0.9 to +0.2 eV (up to 70%), and the activation energy by −8 to +39%. Relaxing four more sites in DFT gave a lower total energy in 2 of 12 cells with O or F, by 8 and 24% of the activation energy, perhaps through falls of the glass's own. No other guest had these tests. They came before a further search, with the guest in each host atom's place, which a cell names if it had it. Between the cells of one glass, the activation energy of diffusion has a standard deviation of about 15%. The solution energy's is 0.06 eV for H in alloys and 0.2 eV in nitrides and carbides (of a typical 0.4 eV), 0.2 to 0.3 eV for N, O and F (about 10%), 0.3 to 0.4 eV for B, C and Cl (35 to 50%), and 0.2, 0.45 and 0.7 eV for He, S and Ar (about 20%). Br's is 0.7 eV, as large as its typical value. A smaller difference between two hosts may be chance.", "the_host": {"cells": "3 periodic cells with no surface, chosen from four or five for a low energy and no strong Bragg peak, though so small a cell can be partly ordered or demixed. Learned potentials quenched them from the melt (NEP89, under 1 GPa, at about 400 K/ps; PET-MAD-S 1.6 at about 200 K/ps), with springs to keep hot anions from pairing. The learned PET-MAD-S 1.6 annealed each briefly and kept whichever of 430 or more local disturbances, swaps of unlike atoms among them, lowered it, and r²SCAN relaxed it to about zero stress, in our DFT code, which also gave its density and modulus. Such a glass can still settle further, and a deposited film can be more porous, less pure or crystalline.", "atoms_in_a_cell": {"Mo": 56, "N": 56}, "density_g_cm3": 7.95, "rough_bulk_modulus_GPa": 240.0}, "definitions": "The guest is one added, neutral atom in a cell of fixed size. No atom is taken out, so a slow reaction with the film could end lower. Its solution energy is that of the lowest site found, over the glass and one atom's share of N₂ gas, in the same method. The activation energy of permeation is that of the highest saddle on the lowest chain of hops found that repeats without end, in whichever direction is easiest, from the same zero, and can be negative. That of diffusion is the difference of the two. Both are for a dilute guest that has found the lowest site, with no pores, surfaces or other guests, and none of the three includes vibrations. A chain restores the glass once in each period, so any easier way that leaves it changed, as by trading places with its atoms, is missed. Sites at which the potential shows that the glass has had a fall of its own aren't used. Where DFT still finds that the glass's moves at the site or the saddle lower it without the guest, that energy counts from the lower glass. The guest's own damage can hide such a fall, and none is taken out of the total energies of the chain and the other places. Vibrations are the guest's own, harmonic, with the host held, and at the saddle the two highest count. All three can be real there, since the unstable mode also moves the host. A zero-point term is to be added to its energy. D can be off by several orders of magnitude, and by most when cold. It's the chain's mean squared jump times the quantum harmonic rate from the lowest site over the highest saddle, with no tunnelling, no other sites filled and no other saddles. Its mean over the cells is geometric. A partial volume comes from the rise in pressure and the host's rough bulk modulus, and so does the estimated change at a relaxed volume, which isn't included in any value. Neighbours are at most 15% farther than the nearest atom, or 28% once each distance is divided by the sum of the two covalent radii. atoms_near gives the x, y and z from the guest, in Å, of the atoms within 3.4 Å. Charges are Bader's.", "means_over_the_cells": {"solution_energy_eV": {"r²SCAN": -0.72, "PBEsol": -0.9, "RPBE": -0.12}, "activation_energy_of_permeation_eV": {"r²SCAN": 1.8, "PBEsol": 1.69, "RPBE": 2.19}, "activation_energy_of_diffusion_eV": {"r²SCAN": 2.5, "PBEsol": 2.64, "RPBE": 2.3}, "zero-point_terms_eV": {"r²SCAN": {"solution_energy": 0.02, "activation_energy_of_permeation": 0.0, "activation_energy_of_diffusion": -0.02}}, "log10_of_D_in_m²_per_s": {"25 °C": {"r²SCAN": -48.7, "PBEsol": -51.1, "RPBE": -45.4, "spread": 5.7}, "100 °C": {"r²SCAN": -40.3, "PBEsol": -42.2, "RPBE": -37.6, "spread": 4.5}, "400 °C": {"r²SCAN": -25.2, "PBEsol": -26.3, "RPBE": -23.8, "spread": 2.5}}, "log10_of_the_ideal_gas's_pressure_in_bar_that_half_fills_the_lowest_site": {"25 °C": {"r²SCAN": -15.4, "PBEsol": -21.5, "RPBE": 4.8, "spread": 26.3}, "100 °C": {"r²SCAN": -10.5, "PBEsol": -15.4, "RPBE": 5.7, "spread": 21.1}, "400 °C": {"r²SCAN": -1.8, "PBEsol": -4.5, "RPBE": 7.2, "spread": 11.7}}}, "methods_agree_on_the_sign_of": {"solution_energy": true, "activation_energy_of_permeation": true}, "methods'_spread_as_a_%_of_the_activation_energy_of_diffusion": 13, "by_cell": {"cell 1": {"search": "On the potential, 220 starts, 100 shakes of the lower sites and 770 rough paths gave sites at 163 places over 1 Å apart, and 30 saddles. No saddles were found to join 25 of the paths that were refined, which count by their highest points.", "solution_energy_eV": {"r²SCAN": -0.96, "PBEsol": -1.17, "RPBE": -0.35}, "no_activation_energy": "DFT converged no saddle at the highest top of the lowest chain. r²SCAN's single point at the potential's structure for that top lies 4.02 eV over the lowest site, in total energy on the searches' settings.", "r²SCAN": {"lowest_site": {"neighbours_Å": "Mo 1.99, Mo 2.12, Mo 2.18, Mo 2.21, Mo 2.26", "charge_e": -1.39, "cell's_moment_μB": {"with_the_guest": 0.0, "glass_alone": 0.0}, "wavenumbers_per_cm": "436, 519, 601", "partial_volume_Å³": 1.5, "estimated_change_at_a_relaxed_volume_eV": 0.0, "host's_largest_move_Å": "Mo 0.29", "without_the_guest": "the glass relaxes back", "atoms_near": "Mo -0.67 -1.81 0.49; Mo 1.50 0.42 1.44; Mo 1.36 -0.74 -1.53; Mo -1.46 -0.20 -1.64; Mo -0.91 1.94 0.72; N 0.35 0.60 -2.57; N 2.63 -0.57 0.01; N 0.05 1.44 2.42; N -2.72 -0.84 0.00; N -2.04 1.70 -1.08; N 0.47 2.80 -0.47; N -1.37 -1.65 2.31; Mo -0.47 2.38 -2.31; N -2.79 1.35 1.39"}, "total_energies_over_the_lowest_site's_on_the_searches'_settings_eV": {"an_even_sample_of_the_places": [["4 Mo", 1.29], ["4 Mo", 2.14], ["4 Mo, 1 N", 3.58], ["2 Mo, 1 N", 3.28], ["3 Mo, 1 N", 3.33], ["3 Mo, 1 N", 3.09], ["2 Mo, 1 N", 3.84], ["4 Mo, 1 N", 3.86], ["2 Mo, 1 N", 4.16], ["3 Mo, 1 N", 4.26]]}}}, "cell 2": {"search": "On the potential, 220 starts, 100 shakes of the lower sites and 516 rough paths gave sites at 155 places over 1 Å apart, and 54 saddles. No saddles were found to join 35 of the paths that were refined, which count by their highest points.", "solution_energy_eV": {"r²SCAN": -0.7, "PBEsol": -0.94, "RPBE": -0.11}, "activation_energy_of_permeation_eV": {"r²SCAN": 1.8, "PBEsol": 1.69, "RPBE": 2.19}, "activation_energy_of_diffusion_eV": {"r²SCAN": 2.5, "PBEsol": 2.64, "RPBE": 2.3}, "r²SCAN": {"lowest_site": {"neighbours_Å": "Mo 2.08, Mo 2.10, Mo 2.10, Mo 2.19, Mo 2.26, Mo 2.34", "charge_e": -1.49, "cell's_moment_μB": {"with_the_guest": 0.0, "glass_alone": 0.0}, "wavenumbers_per_cm": "399, 469, 640", "partial_volume_Å³": 3.1, "estimated_change_at_a_relaxed_volume_eV": 0.0, "host's_largest_move_Å": "N 0.26", "without_the_guest": "the glass relaxes back", "atoms_near": "Mo -1.54 -0.50 1.31; Mo -0.74 -1.36 -1.42; Mo 1.52 0.39 -1.40; Mo -1.16 1.54 -1.04; Mo 1.29 -1.84 0.25; Mo 1.40 1.43 1.21; N 2.41 -0.14 0.41; N -0.27 2.87 0.37; N -2.35 -1.69 -0.26; N -2.67 1.21 0.37; N 0.50 1.99 -2.28; N -0.59 -0.94 2.91"}, "highest_saddle": {"neighbours_Å": "Mo 1.86, Mo 2.03, Mo 2.26", "charge_e": -1.11, "cell's_moment_μB": {"with_the_guest": 0.0, "glass_alone": 0.0}, "wavenumbers_per_cm": "148, 480, 732", "partial_volume_Å³": 5.6, "estimated_change_at_a_relaxed_volume_eV": -0.02, "host's_largest_move_Å": "N 1.66", "without_the_guest": "the glass relaxes to another state, at -0.28 eV on the searches' settings", "atoms_near": "Mo -0.86 1.35 -0.94; Mo -0.44 -1.37 -1.44; N 0.25 -2.18 0.37; Mo 1.33 -0.96 1.55; N 0.65 2.35 -0.35; N 2.62 -0.11 0.13; Mo 2.08 0.01 -1.92; N -0.29 -0.92 2.75; N -2.64 1.28 -0.01; N -1.59 0.15 -2.54; N 1.43 -2.07 -1.79; N -2.16 -2.14 -0.72; Mo 0.18 2.79 1.48"}, "total_energies_over_the_lowest_site's_on_the_searches'_settings_eV": {"an_even_sample_of_the_places": [["4 Mo", 1.38], ["4 Mo", 1.87], ["4 Mo", 2.23], ["3 Mo, 1 N", 2.57], ["3 Mo, 1 N", 3.51], ["3 Mo, 1 N", 3.3], ["4 Mo, 1 N", 3.82], ["5 Mo, 1 N", 2.79], ["4 Mo, 1 N", 4.46], ["4 Mo, 1 N", 4.43]], "one_period_of_the_chain": [{"from": "3 Mo, 1 N", "site_eV": 2.02, "jump_Å": 1.4, "through": "3 Mo", "converged_saddle_eV": 2.39}, {"from": "3 Mo", "site_eV": 2.94, "jump_Å": 2.1, "through": "2 Mo", "converged_saddle_eV": 2.39}, {"from": "3 Mo, 1 N", "site_eV": 1.73, "jump_Å": 1.0, "through": "3 Mo, 1 N", "top_eV": 1.78}, {"from": "3 Mo, 1 N", "site_eV": 1.15, "jump_Å": 0.1, "through": "3 Mo, 1 N", "top_eV": 2.0}, {"from": "3 Mo", "site_eV": 0.24, "jump_Å": 1.6, "through": "2 Mo", "top_eV": 2.33}, {"from": "4 Mo", "site_eV": 1.37, "jump_Å": 0.3, "through": "4 Mo", "top_eV": 1.52}, {"from": "4 Mo", "site_eV": 0.92, "jump_Å": 1.1, "through": "5 Mo", "rough_path's_top_eV": 1.85}, {"from": "4 Mo", "site_eV": 1.38, "jump_Å": 2.3, "through": "3 Mo", "rough_path's_top_eV": 1.98}, {"from": "4 Mo", "site_eV": 0.58, "jump_Å": 2.1, "through": "3 Mo, 1 N", "rough_path's_top_eV": 3.19}, {"from": "3 Mo, 1 N", "site_eV": 2.14, "jump_Å": 1.4, "through": "3 Mo, 1 N", "rough_path's_top_eV": 2.98}, {"from": "4 Mo", "site_eV": 2.25, "jump_Å": 0.1, "through": "4 Mo", "top_eV": 2.52}, {"from": "4 Mo", "site_eV": 1.39, "jump_Å": 2.7, "through": "6 Mo, 2 N", "top_eV": 2.39}, {"from": "5 Mo", "site_eV": 0.73, "jump_Å": 0.3, "through": "4 Mo", "top_eV": 1.12}, {"from": "4 Mo", "site_eV": 1.05, "jump_Å": 2.8, "through": "3 Mo", "top_eV": 2.55}, {"from": "5 Mo", "site_eV": 0.41, "jump_Å": 2.1, "through": "3 Mo, 1 N", "top_eV": 1.99}, {"from": "4 Mo, 1 N", "site_eV": 1.13, "jump_Å": 1.2, "through": "2 Mo, 1 N", "top_eV": 2.02}]}}}, "cell 3": {"search": "On the potential, 220 starts, 100 shakes of the lower sites and 765 rough paths gave sites at 161 places over 1 Å apart, and 59 saddles. No saddles were found to join 29 of the paths that were refined, which count by their highest points.", "solution_energy_eV": {"r²SCAN": -0.5, "PBEsol": -0.59, "RPBE": 0.1}, "no_activation_energy": "DFT converged no saddle at the highest top of the lowest chain. r²SCAN's single point at the potential's structure for that top lies 3.46 eV over the lowest site, in total energy on the searches' settings.", "r²SCAN": {"lowest_site": {"neighbours_Å": "Mo 2.02, Mo 2.04, Mo 2.09, Mo 2.13", "charge_e": -1.25, "cell's_moment_μB": {"with_the_guest": 0.0, "glass_alone": 0.0}, "wavenumbers_per_cm": "467, 564, 613", "partial_volume_Å³": 2.4, "estimated_change_at_a_relaxed_volume_eV": -0.01, "host's_largest_move_Å": "Mo 0.28", "without_the_guest": "the glass relaxes back", "atoms_near": "Mo 1.82 0.05 0.87; Mo 0.68 -0.76 -1.77; Mo -0.19 2.04 0.42; Mo -0.59 -2.00 0.39; N -1.44 -1.53 -1.48; N 1.10 -1.80 1.53; N -1.84 1.83 -0.54; N 2.46 0.07 -1.09; N -0.40 1.10 -2.72; N 1.23 2.49 -1.05; N 1.78 1.94 1.71; Mo -2.17 -1.47 2.10"}, "total_energies_over_the_lowest_site's_on_the_searches'_settings_eV": {"an_even_sample_of_the_places": [["4 Mo", 1.45], ["4 Mo, 1 N", 1.77], ["5 Mo", 2.73], ["3 Mo", 2.81], ["4 Mo, 1 N", 2.83], ["3 Mo, 1 N", 3.15], ["3 Mo, 1 N", 3.12], ["3 Mo, 1 N", 3.13], ["3 Mo, 1 N", 3.59], ["5 Mo, 1 N", 3.96]]}}}}, "doubts": ["The chain is one on which the added N atom itself travels. Trading places with the host's own N wasn't searched, and may be easier.", "Some of these results are doubtful; see the notes after them."], "notes_on_the_results": {"doubts": ["In cell 2, some or all of the glass's moves at the highest saddle lead, without the guest, to a state 0.27 eV lower in r²SCAN. That energy counts from the lower glass, and the values that rest on it are unsure by as much.", "In cell 2, DFT didn't join one of the chain's converged saddles to both sites of its hop, so that hop may have a higher one.", "In cell 2, a site of the chain moved over 1 Å from all its sites when DFT relaxed it, so the chain may not join there as it does on the potential.", "The mean activation energies are over only 1 of the 3 cells."]}, "run_times": ["r²SCAN relaxation of the glass alone, in VASP, 3 runs (112 atoms): 520 to 859 s each on 16 vCPUs (AMD EPYC).", "a map of the guest's sites and hops on the learned potential PET-MAD-S 1.6, 3 runs (113 atoms): 6,376 to 8,772 s each on 32 vCPUs (AMD EPYC).", "r²SCAN single points, relaxations and vibrations at the guest's sites, in VASP, 4 runs (113 atoms): 419 to 3,170 s each on 32 vCPUs (AMD EPYC, Intel Xeon).", "final r²SCAN single point without spin, in VASP, 9 runs (112 to 113 atoms): 786 to 1,338 s each on 32 vCPUs (AMD EPYC, Intel Xeon).", "final r²SCAN single point with spin, in VASP, 3 runs (112 atoms): 1,580 to 3,247 s each on 32 vCPUs (AMD EPYC).", "r²SCAN single points with and without spin, in VASP, 6 runs (112 to 113 atoms): 371 to 1,049 s each on 16 vCPUs (AMD EPYC).", "final PBEsol single point without spin, in VASP, 9 runs (112 to 113 atoms): 324 to 724 s each on 32 vCPUs (AMD EPYC, Intel Xeon).", "final RPBE single point without spin, in VASP, 9 runs (112 to 113 atoms): 326 to 549 s each on 32 vCPUs (AMD EPYC, Intel Xeon).", "r²SCAN relaxation of the glass with its guest taken out, in VASP, 5 runs (112 atoms): 507 to 962 s each on 16 vCPUs (AMD EPYC, Intel Xeon).", "r²SCAN single points, saddles and vibrations along the guest's chains of hops, in VASP, 3 runs (113 atoms): 9,739 to 26,922 s each on 32 vCPUs (AMD EPYC).", "r²SCAN single points of the guest's gas or crystal, in VASP (2 atoms): 238 s on 16 vCPUs (Intel Xeon).", "PBEsol single points of the guest's gas or crystal, in VASP (2 atoms): 214 s on 16 vCPUs (AMD EPYC).", "RPBE single points of the guest's gas or crystal, in VASP (2 atoms): 328 s on 16 vCPUs (AMD EPYC)."]}